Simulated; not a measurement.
{"formula": "Pb2ZrTiO6", "space_group": "R3m", "property": "a dopant's or impurity's charge states, levels and formation energy", "of": {"defect": "Cr on Pb's site", "site": ["Pb", "3a", 0, 0, 0]}, "series": ["Guests on Pb's site in Pb2ZrTiO6 (R3m)", "Cr on Pb's site in different crystals"], "results": {"r²SCAN": {"method": {"name": "r²SCAN supercell at one k-point, searched from several starting structures in PBEsol, corrected for its size, and set against HSE06's band edges, with the energies of the states that are stable or nearly so from a larger supercell of 130 atoms", "program": "VASP 6.6.1 for the supercells and the alignment of the band edges, and our DFT code for the host's permittivities, gap in HSE06 and competing phases, with our own scripts for the search, the relaxations and the size correction", "known_error": "As it's run here, against 45 measured levels of 3d metals on a site (19 in Si or Ge), this method was 0.21 eV off on average, or 17% of the gap (101% at worst), and mostly too high, where guessing mid-gap is 24% off. Any that it didn't find in the gap (8) count as at its edge. That missed our pass mark, since it often mistook the change from one guest to another. As it's run here, 30 levels of 3d metals were 0.19 eV from measured ones on average, or 22% of their mean depth, and mostly too high. Any that it didn't find in the gap (1) count as at its edge. The tests of the method as it's run here weren't blind: the calculation, and our rules for which values count, were refined after results on those cases had been seen, though nothing was fitted to them. With earlier builds and no larger supercell, a blind test passed our mark on 28 levels of Ti to Cu, nearly all in tetrahedral semiconductors, whose depths were 0.18 eV from measured ones on average (21% of the mean depth), though both in gaps of over 3.5 eV were 0.8 eV too high. Formation energies were checked only for 8 interstitial 3d metals in Si, and were 0.43 eV (16%) from measured ones on average, and mostly too low.", "formation_energies": "They are VASP's, all lowered by 0.05 eV, which is our DFT code's difference from it on single points at a charge of +1, each with its own elements. That is because VASP's PAW files here are lighter."}, "values": {"host_band_gap_in_HSE06_eV": 3.88, "stable_charges": [4, 3, 1, 0, -1], "further_charges_may_be_stable": true, "transition_levels": [{"charges": "+4/+3", "above_valence_band_eV": 0.45, "below_conduction_band_eV": 3.43}, {"charges": "+3/+1", "above_valence_band_eV": 1.4, "below_conduction_band_eV": 2.48}, {"charges": "+1/0", "above_valence_band_eV": 2.15, "below_conduction_band_eV": 1.72}, {"charges": "0/-1", "above_valence_band_eV": 3.28, "below_conduction_band_eV": 0.6}], "formation_energy_with_fermi_level_at_valence_band_top_eV": {"+4": -3.25, "+3": -2.8, "+2": -0.8, "+1": -0.01, "0": 2.15, "-1": 5.43, "-4": 17.58}, "formation_energy_with_fermi_level_in_mid_gap_eV": 1.93, "growth_for_these_energies": {"favours_the_defect": "most", "chemical_potentials_from_elements_at_0_K_eV": {"Cr": -2.4, "Pb": 0.0}, "in_equilibrium_with": ["the phases into which the crystal would decompose, in its place", "elemental Pb", "solid PbO from the Materials Project", "solid Cr₂O₃ from the Materials Project"]}, "unpaired_electrons": {"+4": 0, "+3": 1, "+1": 3, "0": 4, "-1": 3}, "capture_of_a_carrier": {"charge_before": 0, "captures": "hole", "zero_phonon_line_eV": 2.15, "relaxation_energy_eV": 1.28, "mean_phonon_energy_meV": null, "huang_rhys_factor": null, "classical_barrier_to_nonradiative_capture_eV": null, "emission_peak_if_radiative_eV": 0.87, "emission_width_at_300_K_eV": null}}, "bader_charges": {"method": "Bader's partition of r²SCAN's density in our DFT code, on VASP's structures and spins, in units of e. They are usually much smaller than formal charges.", "by_the_cell's_charge": {"+4": {"guest": 2.23, "atom_that_it_replaces": 1.39, "nearest_neighbours": [{"element": "O", "count": 5, "mean_charge": -1.03, "in_the_perfect_crystal": -1.3}]}, "+3": {"guest": 2.1, "atom_that_it_replaces": 1.39, "nearest_neighbours": [{"element": "O", "count": 4, "mean_charge": -1.09, "in_the_perfect_crystal": -1.3}]}, "+1": {"guest": 1.79, "atom_that_it_replaces": 1.39, "nearest_neighbours": [{"element": "O", "count": 5, "mean_charge": -1.29, "in_the_perfect_crystal": -1.3}]}, "0": {"guest": 1.39, "atom_that_it_replaces": 1.39, "nearest_neighbours": [{"element": "O", "count": 4, "mean_charge": -1.33, "in_the_perfect_crystal": -1.3}]}, "−1": {"guest": 1.35, "atom_that_it_replaces": 1.39, "nearest_neighbours": [{"element": "O", "count": 4, "mean_charge": -1.34, "in_the_perfect_crystal": -1.3}]}}}, "second_code": {"method": "Our DFT code repeated the stable states in r²SCAN as single points on VASP's structures and spins, with its own PAW files and its own energies of the elements. It then searched each for a lower electronic state, with the spin free and the atoms held. The structures, the band edges, any change in a larger supercell and any hydrogen-like estimate are taken from the first calculation, so those aren't checked.", "levels_above_valence_band": {"(+4/+3)": {"VASP_eV": 0.45, "dft_eV": 0.49, "difference_as_percent_of_the_gap": 0.9}, "(+3/+1)": {"VASP_eV": 1.4, "dft_eV": 1.43, "difference_as_percent_of_the_gap": 0.7}, "(+1/0)": {"VASP_eV": 2.15, "dft_eV": 2.17, "difference_as_percent_of_the_gap": 0.3}, "(0/−1)": {"VASP_eV": 3.28, "dft_eV": 3.28, "difference_as_percent_of_the_gap": 0.0}}, "formation_energy_from_the_elements_in_mid_gap": {"dft_eV": -0.46, "difference_as_percent": -12.6}, "search_by_charge": {"+4": "It found no state more than 0.05 eV lower.", "+3": "It found no state more than 0.05 eV lower.", "+1": "It found no state more than 0.05 eV lower.", "0": "It found no state more than 0.05 eV lower.", "−1": "It found no state more than 0.05 eV lower."}}, "g0w0": {"method": "Our DFT code ran G₀W₀ from r²SCAN, without spin–orbit coupling, on the host's own cell, with a k-mesh of 4×4×4, and on the defect's closed shells, with the supercell's 60 sites and one k-point. A closed shell's quasiparticle gives the level with the atoms held, and our own code corrects that for the cell's size, taking its charge as a point. VASP's energy of the relaxation that follows is added where an electron leaves, and subtracted where one arrives. A level that takes several electrons at once is the mean of its steps. These levels weren't converged in the cell's size or checked against measurements, and a d or f level can depend strongly on the functional from which G₀W₀ starts.", "host's_gap_eV": 4.11, "levels": {"(+4/+3)": {"r²SCAN's_level_as_percent_of_HSE06's_gap": 12, "G₀W₀'s_level_above_its_valence_band_eV": 0.43, "as_percent_of_its_gap": 10, "steps": [{"from_charge": 4, "to_charge": 3, "G₀W₀'s_level_with_the_atoms_held_eV": 1.2, "r²SCAN's_relaxation_energy_eV": 0.85, "further_fall_to_the_orientation_as_found_eV": 0.14, "note": "That relaxation is to the final state as relaxed again from its copy nearest the initial structure. The further fall is probably an artefact of this supercell and its k-point. It enters the level as a relaxation does, since the larger supercell's change counts from the orientation as found.", "change_in_a_larger_supercell_eV": 0.22}]}}}}, "HSE06": {"method": {"name": "HSE06 supercell at one k-point, with the atoms relaxed from where r²SCAN left them after a search in PBEsol, and also from where the other hybrid did, and corrected for its size, with r²SCAN's changes of energy in a larger supercell of 130 atoms", "program": "Our DFT code, after the semilocal runs in VASP 6.6.1, with our own scripts for the search, the relaxations and the size correction", "known_error": "As it's run here, against 45 measured levels of 3d metals on a site (19 in Si or Ge), this method was 0.18 eV off on average, or 16% of the gap (101% at worst), where guessing mid-gap is 24% off. Any that it didn't find in the gap (7) count as at its edge. That missed our pass mark, since it often mistook the change from one guest to another. As it's run here, 30 levels of 3d metals were 0.18 eV from measured ones on average, or 21% of their mean depth. Any that it didn't find in the gap (5) count as at its edge. The tests of the method as it's run here weren't blind: the calculation, and our rules for which values count, were refined after results on those cases had been seen, though nothing was fitted to them."}, "values": {"host_band_gap_eV": 3.92, "stable_charges": [3, 1, 0, -1, -2], "transition_levels": [{"charges": "+3/+1", "above_valence_band_eV": 1.19, "below_conduction_band_eV": 2.73}, {"charges": "+1/0", "above_valence_band_eV": 1.87, "below_conduction_band_eV": 2.05}, {"charges": "0/-1", "above_valence_band_eV": 3.06, "below_conduction_band_eV": 0.86}, {"charges": "-1/-2", "above_valence_band_eV": 3.8, "below_conduction_band_eV": 0.12}], "capture_of_a_carrier": {"charge_before": 1, "captures": "electron", "zero_phonon_line_eV": 2.05, "relaxation_energy_eV": 1.97, "mean_phonon_energy_meV": null, "huang_rhys_factor": null, "classical_barrier_to_nonradiative_capture_eV": null, "emission_peak_if_radiative_eV": null, "emission_width_at_300_K_eV": null}}}, "DD-RSH-CAM": {"method": {"name": "DD-RSH-CAM supercell at one k-point, with the atoms relaxed from where r²SCAN left them after a search in PBEsol, and also from where the other hybrid did, and corrected for its size, with r²SCAN's changes of energy in a larger supercell of 130 atoms", "program": "Our DFT code, after the semilocal runs in VASP 6.6.1, with our own scripts for the search, the relaxations and the size correction", "known_error": "As it's run here, against 42 measured levels of 3d metals on a site (19 in Si or Ge), this method was 0.23 eV off on average, or 19% of the gap (89% at worst), where guessing mid-gap is 24% off. Any that it didn't find in the gap (7) count as at its edge. That missed our pass mark, since it often mistook the change from one guest to another. It gave no value for 3 more. As it's run here, 27 levels of 3d metals were 0.44 eV from measured ones on average, or 51% of their mean depth. We count that as a miss. Any that it didn't find in the gap (7) count as at its edge. It gave no value for 3 more, which may be the harder ones. The tests of the method as it's run here weren't blind: the calculation, and our rules for which values count, were refined after results on those cases had been seen, though nothing was fitted to them."}, "values": {"host_band_gap_eV": 4.42, "stable_charges": null, "transition_levels": [{"charges": "+3/+1", "above_valence_band_eV": null, "below_conduction_band_eV": null}, {"charges": "+1/0", "above_valence_band_eV": null, "below_conduction_band_eV": null}, {"charges": "0/-1", "above_valence_band_eV": null, "below_conduction_band_eV": null}, {"charges": "-1/-2", "above_valence_band_eV": null, "below_conduction_band_eV": null}, {"charges": "-2/-4", "above_valence_band_eV": null, "below_conduction_band_eV": null}]}}}, "formation_energy_from_the_elements_in_mid_gap": {"about": "The guest comes from its element at 0 K, and any atom that it replaces returns to its own, so no compound limits their chemical potentials. The Fermi level is in the middle of HSE06's gap, and each method has its own lowest charge there. The elements have r²SCAN's structures and magnetic orders in each method, but for weak moments and moves worth under 0.05 eV, and any change that r²SCAN found in a larger supercell is added in each. Unless it's noted otherwise, the r²SCAN and rev-vdW-DF2 values are VASP's, shifted by our DFT code's difference from it on single points in r²SCAN. The HSE06 value comes from the same code and supercells as its levels, with no dispersion forces. The rev-vdW-DF2 value comes from single points in VASP on r²SCAN's structures and spins, at each charge within 0.5 eV of the lowest in r²SCAN. HSE06's and rev-vdW-DF2's formation energies haven't been checked against measurements. The charge in mid-gap is +1 in r²SCAN, 0 in HSE06, +1 in rev-vdW-DF2. HSE06's value rests on elemental Cr, and a hybrid is poorly suited to a magnetic metal.", "r²SCAN": {"program": "VASP, shifted towards our DFT code", "charge": 1, "energy_eV": -0.46}, "HSE06": {"program": "our DFT code", "charge": 0, "energy_eV": -1.0, "by_charge_with_fermi_level_at_valence_band_top_eV": {"+3": -5.24, "+1": -2.87, "0": -1.0, "−1": 2.06, "−2": 5.86}}, "rev-vdW-DF2": {"program": "VASP, shifted towards our DFT code", "charge": 1, "energy_eV": 0.21}, "agreement": {"on_the_sign": "they disagree", "spread_eV": 1.21, "spread_as_percent_of_the_mean_size": 217}}, "explaining_quantities": {"about": "These are for the first supercell, and the charges that came out stable, except those whose energy is only an estimate. Each functional relaxes from the last one's structure, and stops once it's predicted to gain under 8 meV more (16 in r²SCAN, after its first step), so distances may be a few hundredths of an Å off its own minimum, or still the last one's. One k-point can split bonds that should be equal, by as much as 6% for a soft centre in a narrow gap, and so a splitting of that size doesn't show a real distortion. A guest's move off its site may be false too. Orbitals are Kohn–Sham ones at the supercell's one k-point, which misses the band edges, and count from that functional's own valence-band top with no correction for the cell's charge, so they aren't transition levels. The nearest atoms needn't all be bonded.", "host_band_edges_on_r²SCAN's_structure_with_the_mean_potentials_aligned": {"r²SCAN": {"valence_band_top_eV": 0.0, "conduction_band_bottom_eV": 2.99}, "HSE06": {"valence_band_top_eV": -0.43, "conduction_band_bottom_eV": 3.45}}, "host_static_permittivity_in_r²SCAN_principal_values": [30.0, 177.4, 177.4], "r²SCAN": {"moments_and_shares": "within VASP's atomic spheres", "nearest_atoms_of_the_replaced_atom_Å": {"O": [2.47, 2.47, 2.47, 2.91, 2.91, 2.91, 2.92, 2.92, 2.93]}, "by_charge": {"+4": {"nearest_atoms_Å": {"O": [1.55, 1.78, 1.8, 1.81, 1.84], "Ti": [3.08, 3.18], "Zr": [3.12, 3.13]}, "guest_off_its_site_Å": 1.11, "largest_move_of_a_host_atom_Å": 2.81, "the_cell's_moment_μB": 0, "highest_filled_orbital": {"eV": -0.3, "percent_on_the_guest": 0}, "lowest_empty_orbital": {"eV": 0.43, "percent_on_the_guest": 77}}, "+3": {"nearest_atoms_Å": {"O": [1.55, 1.88, 1.88, 1.89, 1.9], "Ti": [3.06, 3.13], "Zr": [3.09, 3.13]}, "guest_off_its_site_Å": 1.05, "largest_move_of_a_host_atom_Å": 2.79, "the_cell's_moment_μB": 1, "moment_on_the_guest_μB": 1.05, "highest_filled_orbital": {"eV": -0.05, "percent_on_the_guest": 69}, "lowest_empty_orbital": {"eV": 2.33, "percent_on_the_guest": 62}}, "+1": {"nearest_atoms_Å": {"O": [1.86, 1.99, 2.01, 2.04, 2.05, 3.37], "Zr": [2.85], "Ti": [2.87], "Pb": [3.36]}, "guest_off_its_site_Å": 0.89, "largest_move_of_a_host_atom_Å": 0.55, "the_cell's_moment_μB": 3, "moment_on_the_guest_μB": 2.63, "highest_filled_orbital": {"eV": 0.2, "percent_on_the_guest": 69}, "lowest_empty_orbital": {"eV": 2.78, "percent_on_the_guest": 59}}, "0": {"nearest_atoms_Å": {"O": [1.99, 1.99, 1.99, 1.99], "Zr": [2.96, 2.98], "Ti": [2.98, 3.04], "Pb": [3.02]}, "guest_off_its_site_Å": 1.33, "largest_move_of_a_host_atom_Å": 0.32, "the_cell's_moment_μB": 4, "moment_on_the_guest_μB": 3.19, "highest_filled_orbital": {"eV": 1.34, "percent_on_the_guest": 83}, "lowest_empty_orbital": {"eV": 3.02, "percent_on_the_guest": 1}}, "-1": {"nearest_atoms_Å": {"O": [2.0, 2.0, 2.0, 2.01], "Ti": [2.91, 2.99], "Zr": [2.95, 2.96], "Pb": [3.01]}, "guest_off_its_site_Å": 1.37, "largest_move_of_a_host_atom_Å": 0.36, "the_cell's_moment_μB": 3, "moment_on_the_guest_μB": 3.15, "highest_filled_orbital": {"eV": 2.8, "percent_on_the_guest": 4}, "lowest_empty_orbital": {"eV": 3.15, "percent_on_the_guest": 0}}}}, "HSE06": {"moments_and_shares": "Hirshfeld's and Voronoi's, in our DFT code", "nearest_atoms_of_the_replaced_atom_Å": {"O": [2.42, 2.43, 2.43, 2.92, 2.92, 2.92, 2.93, 2.93, 2.93]}, "by_charge": {"+3": {"nearest_atoms_Å": {"O": [1.52, 1.87, 1.87, 1.88, 1.88], "Ti": [3.05, 3.14], "Zr": [3.08, 3.11]}, "guest_off_its_site_Å": 1.04, "largest_move_of_a_host_atom_Å": 2.82, "the_cell's_moment_μB": 1, "moment_on_the_guest_μB": 1.08, "highest_filled_orbital": {"eV": -0.2, "percent_on_the_guest": 0}, "lowest_empty_orbital": {"eV": 3.46, "percent_on_the_guest": 52}}, "+1": {"nearest_atoms_Å": {"O": [1.85, 1.99, 2.0, 2.06, 2.07, 3.36], "Zr": [2.86], "Ti": [2.87], "Pb": [3.37]}, "guest_off_its_site_Å": 0.87, "largest_move_of_a_host_atom_Å": 0.53, "the_cell's_moment_μB": 3, "moment_on_the_guest_μB": 2.8, "highest_filled_orbital": {"eV": -0.26, "percent_on_the_guest": 5}, "lowest_empty_orbital": {"eV": 3.76, "percent_on_the_guest": 52}}, "0": {"nearest_atoms_Å": {"O": [1.99, 1.99, 2.01, 2.01], "Zr": [2.97, 2.99], "Ti": [3.0, 3.05], "Pb": [3.06]}, "guest_off_its_site_Å": 1.3, "largest_move_of_a_host_atom_Å": 0.32, "the_cell's_moment_μB": 4, "moment_on_the_guest_μB": 3.56, "highest_filled_orbital": {"eV": 0.74, "percent_on_the_guest": 69}, "lowest_empty_orbital": {"eV": 3.99, "percent_on_the_guest": 1}}, "-1": {"nearest_atoms_Å": {"O": [2.0, 2.0, 2.0, 2.01], "Ti": [2.93, 3.04], "Zr": [2.96, 2.98], "Pb": [3.05]}, "guest_off_its_site_Å": 1.32, "largest_move_of_a_host_atom_Å": 0.35, "the_cell's_moment_μB": 3, "moment_on_the_guest_μB": 3.53, "highest_filled_orbital": {"eV": 2.23, "percent_on_the_guest": 1}, "lowest_empty_orbital": {"eV": 4.12, "percent_on_the_guest": 0}}, "-2": {"nearest_atoms_Å": {"O": [2.07, 2.09, 2.11, 2.17, 2.23, 3.24, 3.39], "Zr": [2.89], "Ti": [2.95]}, "guest_off_its_site_Å": 0.7, "largest_move_of_a_host_atom_Å": 0.54, "the_cell's_moment_μB": 4, "moment_on_the_guest_μB": 3.65, "highest_filled_orbital": {"eV": 2.18, "percent_on_the_guest": 0}, "lowest_empty_orbital": {"eV": 4.08, "percent_on_the_guest": 2}}}}, "DD-RSH-CAM": {"moments_and_shares": "Hirshfeld's and Voronoi's, in our DFT code", "nearest_atoms_of_the_replaced_atom_Å": {"O": [2.4, 2.41, 2.41, 2.93, 2.93, 2.93, 2.94, 2.94, 2.94]}, "by_charge": {"+3": {"is_settled": false, "nearest_atoms_Å": {"O": [1.51, 1.86, 1.86, 1.87, 1.88], "Ti": [3.04, 3.12], "Zr": [3.07, 3.11]}, "guest_off_its_site_Å": 1.07, "largest_move_of_a_host_atom_Å": 2.8, "the_cell's_moment_μB": 1, "moment_on_the_guest_μB": 1.29, "highest_filled_orbital": {"eV": -0.2, "percent_on_the_guest": 0}, "lowest_empty_orbital": {"eV": 3.94, "percent_on_the_guest": 51}}, "+1": {"is_settled": false, "nearest_atoms_Å": {"O": [1.83, 1.99, 2.0, 2.04, 2.07, 3.34], "Zr": [2.87], "Ti": [2.89], "Pb": [3.38]}, "guest_off_its_site_Å": 0.84, "largest_move_of_a_host_atom_Å": 0.52, "the_cell's_moment_μB": 3, "moment_on_the_guest_μB": 2.84, "highest_filled_orbital": {"eV": -0.27, "percent_on_the_guest": 0}, "lowest_empty_orbital": {"eV": 4.49, "percent_on_the_guest": 46}}, "0": {"is_settled": false, "nearest_atoms_Å": {"O": [2.0, 2.0, 2.01, 2.01], "Zr": [2.97, 3.0], "Ti": [2.99, 3.06], "Pb": [3.08]}, "guest_off_its_site_Å": 1.29, "largest_move_of_a_host_atom_Å": 0.33, "the_cell's_moment_μB": 4, "moment_on_the_guest_μB": 3.63, "highest_filled_orbital": {"eV": 0.32, "percent_on_the_guest": 58}, "lowest_empty_orbital": {"eV": 4.67, "percent_on_the_guest": 1}}, "-1": {"is_settled": false, "nearest_atoms_Å": {"O": [2.0, 2.0, 2.01, 2.01], "Ti": [2.95, 3.05], "Zr": [2.97, 2.99], "Pb": [3.09]}, "guest_off_its_site_Å": 1.28, "largest_move_of_a_host_atom_Å": 0.35, "the_cell's_moment_μB": 3, "moment_on_the_guest_μB": 3.62, "highest_filled_orbital": {"eV": 1.39, "percent_on_the_guest": 1}, "lowest_empty_orbital": {"eV": 4.79, "percent_on_the_guest": 0}}, "-2": {"is_settled": false, "nearest_atoms_Å": {"O": [2.08, 2.12, 2.13, 2.19, 2.21, 3.19, 3.39], "Zr": [2.91], "Ti": [2.96]}, "guest_off_its_site_Å": 0.67, "largest_move_of_a_host_atom_Å": 0.51, "the_cell's_moment_μB": 4, "moment_on_the_guest_μB": 3.71, "highest_filled_orbital": {"eV": 1.46, "percent_on_the_guest": 0}, "lowest_empty_orbital": {"eV": 4.71, "percent_on_the_guest": 0}}, "-4": {"is_settled": false, "nearest_atoms_Å": {"O": [1.99, 1.99, 1.99, 2.0], "Pb": [2.79], "Ti": [2.91, 2.92], "Zr": [2.96, 2.97]}, "guest_off_its_site_Å": 1.91, "largest_move_of_a_host_atom_Å": 0.61, "the_cell's_moment_μB": 0, "moment_on_the_guest_μB": 3.37, "highest_filled_orbital": {"eV": 3.09, "percent_on_the_guest": 3}, "lowest_empty_orbital": {"eV": 4.64, "percent_on_the_guest": 0}}}}}, "structure": {"host": {"relaxed_in": "r²SCAN", "relaxed_by": "our DFT code", "cell": {"a": 5.734, "c": 14.243}, "sites": [["Pb", "3a", 0, 0, 0], ["Pb", "3a", 0, 0, 0.4975], ["Zr", "3a", 0, 0, 0.7297], ["Ti", "3a", 0, 0, 0.2297], ["O", "9b", 0.1667, 0.8333, 0.2936], ["O", "9b", 0.1768, 0.8232, 0.7988]], "starting_structure": "a calculated one from the Materials Project"}, "defect_in_r²SCAN": {"supercell_vectors_Å": [[5.734, -6.621, -4.748], [-2.867, 8.276, -4.748], [5.734, 6.621, 4.748]], "the_16_nearest_atoms_from_the_guest_by_charge_Å": {"+4": [["O", 0.01, -1.24, -0.93], ["O", 1.18, -0.3, 1.31], ["O", 1.17, 1.16, -0.72], ["O", -1.27, -0.32, 1.26], ["O", -1.27, 1.12, -0.73], ["Ti", 0.06, 2.37, -1.96], ["Zr", -2.96, 0.79, 0.62], ["Zr", 3.05, 0.56, 0.47], ["Ti", 0.06, -1.11, 2.98], ["Pb", -0.09, 2.47, 2.0], ["O", -0.1, -2.72, 1.86], ["O", -0.11, 0.77, -3.22], ["O", 3.1, -1.02, -0.87], ["O", -0.06, 0.67, 3.78], ["O", 2.68, 2.21, 1.66], ["O", 0.0, 3.84, -0.77]], "+3": [["O", -1.13, 0.58, -0.88], ["O", 1.66, 0.46, -0.75], ["O", 0.41, 1.21, 1.38], ["O", -0.81, -0.95, 1.41], ["O", 0.4, -1.71, -0.72], ["Ti", 2.08, -1.14, -1.92], ["Zr", -0.73, -2.93, 0.65], ["Ti", -0.9, 0.5, 2.95], ["Zr", 2.06, 2.28, 0.61], ["O", -2.3, 1.39, 1.81], ["Pb", 2.3, -1.14, 2.0], ["O", 0.58, -0.52, -3.23], ["O", 0.7, 3.21, -0.79], ["O", 0.64, -0.2, 3.87], ["O", -2.25, 3.15, -0.68], ["O", -0.7, 2.3, -3.14]], "+1": [["O", 0.93, 0.52, 1.52], ["O", -0.3, -1.67, 1.04], ["O", -1.6, 0.52, 1.1], ["O", 0.52, 1.76, -0.89], ["O", 1.83, -0.48, -0.79], ["Zr", 2.45, 1.41, 0.35], ["Ti", -0.62, -0.3, 2.78], ["Pb", 2.16, -1.96, 1.67], ["O", 0.83, -3.02, -1.23], ["O", -2.22, 2.26, -1.23], ["Zr", -3.3, 1.29, 0.28], ["Pb", -0.4, 3.16, 1.67], ["Ti", 2.25, -1.98, -1.99], ["Zr", -0.61, -3.54, 0.26], ["O", 0.89, -1.16, -3.38], ["Ti", -0.7, 3.01, -2.04]], "0": [["O", 0.19, 1.45, 1.35], ["O", -1.1, -0.91, 1.38], ["O", 0.26, -1.71, -0.99], ["O", 1.58, 0.65, -1.02], ["Zr", -1.1, -2.72, 0.41], ["Ti", 1.88, -1.05, -2.06], ["Zr", 1.85, 2.31, 0.4], ["Pb", 2.1, -1.12, 1.86], ["Ti", -1.06, 0.67, 2.77], ["O", -2.61, 1.34, 1.65], ["O", -2.61, -1.94, -0.97], ["O", 0.39, -0.3, -3.38], ["O", 0.42, 3.26, -1.03], ["O", 0.38, -0.16, 3.73], ["O", 3.15, -1.82, -0.96], ["O", 3.26, 1.38, 1.47]], "-1": [["O", -1.14, -0.9, 1.38], ["O", 0.15, 1.47, 1.35], ["O", 0.2, -1.73, -0.99], ["O", 1.58, 0.71, -1.02], ["Ti", 1.81, -1.03, -2.04], ["Zr", -1.09, -2.71, 0.39], ["Zr", 1.8, 2.32, 0.37], ["Ti", -1.06, 0.67, 2.72], ["Pb", 2.12, -1.13, 1.81], ["O", -2.64, 1.35, 1.63], ["O", 0.37, -0.28, -3.38], ["O", -2.64, -1.93, -0.98], ["O", 0.4, 3.27, -1.05], ["O", 0.35, -0.14, 3.7], ["O", 3.16, -1.85, -0.99], ["O", 3.22, 1.42, 1.45]]}}}, "notes": {"on all the methods": ["Charges from +4 to −4 were calculated, in a supercell of 60 atoms whose images lie 10.0 Å apart. There, at one mean-value k-point, away from Γ, VASP relaxed 191 defect structures with PBEsol, and then, with r²SCAN, the best at each charge that the defect held. A relaxation stops, often at its first step in the second functional, once it is predicted to gain under 4 meV more in the first or 8 meV in the second (16 after its first step), and that gain is counted. One that runs out of steps may have up to 50 meV left. The size correction (after Kumagai and Oba) uses a static permittivity of 30 to 177 by axis. Of the structures in PBEsol, 72 began from random distortions on the reported site, at charges of +4, +3, +2, +1, 0 and −1, and nine of these came to no usable end. Where PBEsol left other forms near the best there, the lowest few were relaxed in r²SCAN too. Last, nine in PBEsol began from the best structure of a nearby charge. That stage, with its finds carried to nearby charges, lowered the first supercell's own state by 0.29 eV at +4 and 0.27 eV at +3. Since the first supercell's size can decide between close structures, three more of them, at charges of +4, +3 and +1, were relaxed in r²SCAN in a larger one too. For the charge +4 such a structure lies 0.15 eV (4% of HSE06's gap) below the earlier choice there, and 0.14 eV above it in the first supercell. It takes that one's place in both cells. A structure that was replaced didn't go on to the hybrids, in which it could be the lower. Each of two sites of Pb had its own search through the charges. The numbers here are for the site Pb1, on which the defect costs least in r²SCAN, to within 0.05 eV, at a charge of 0.", "The levels on the other site are only for information, and are from r²SCAN's energies in the first supercell, counted from HSE06's valence-band top. On Pb2 it costs 0.16 eV more in mid-gap, and has (+4/+2) at 0.41 eV; (+2/+1) at 0.83 eV; (+1/0) at 1.77 eV; (0/−1) at 3.36 eV, though that isn't settled. On Pb2 the levels aren't settled, since at a charge of +4 and +3 a rearrangement reached the far half of the cell. Started from the same rearrangement, the perfect supercell gains nothing that matters in PBEsol, so the rearrangement is the defect's own, and reaches too far for this cell. So a lower state on another site may have been missed.", "Only the nearest neighbours are listed, so longer bonds may be left out.", "An element's sites are numbered in the order in which the structure lists them.", "Every value leaves out spin–orbit coupling, which in r²SCAN narrows the host's gap by 0.03 eV (1%).", "The host was relaxed with its symmetry kept. On a coarser k-mesh that both codes took, VASP's gap with the supercell's PAW files differs from our DFT code's in HSE06 by −0.056 eV (−1.4%), and in DD-RSH-CAM by +0.013 eV (+0.3%). The conduction-band bottom is set by our DFT code's gap, so depths below it from VASP's cells would change by as much against VASP's own.", "DD-RSH-CAM's share of exact exchange comes from the electronic permittivity in r²SCAN, and wasn't made self-consistent. Fitted to the screening in the random-phase approximation on r²SCAN's bands, its inverse range is 1.40 Å⁻¹.", "The search can still miss a lower structure. In 91 settled defects of a random sample, twelve further random starting structures at each charge that they held lowered the least energy at some Fermi level by over 0.1 eV in 11, in r²SCAN's first supercell. The median of those falls was 0.4 eV (17% of the gap), and the largest 1.9 eV. Counting unstable charges too, 27 of 424 states fell by over 0.1 eV. This record's values include no such further random structures.", "At a charge of +4 and +3, the stage with random starts replaced the search's earlier state, for a gain of under 0.5 eV. That earlier state may not have gone on to any larger supercell or hybrid, where it could be the lower. ", "To scale any error here, 0.1 eV is 2.6% of this crystal's gap in HSE06. The tests and other runs of ours that the methods' notes cite mostly used earlier builds of the programs."], "on r²SCAN": ["Aligned by the mean electrostatic potential, HSE06's valence-band top lies 0.43 eV below r²SCAN's, and its conduction-band bottom 0.46 eV above r²SCAN's, whose gap is 2.99 eV with the supercell's settings. Unless it is said below, a deep level stays put while those edges move, so its depth changes by that edge's shift.", "With r²SCAN, VASP also relaxed the states that are stable or nearly so in a larger supercell, of 130 atoms whose images lie 12.8 Å apart, and corrected them likewise. That changed their energies by −0.10 eV at +4, +0.12 eV at +3, +0.07 eV at +2, +0.04 eV at +1, +0.04 eV at 0 and −0.02 eV at −1. The results include those changes, while the structures and the relaxation that follows a capture are the first cell's. Any other charge takes the change of the nearest one that was repeated, or of that one's earlier structure where the larger cell chose another. Counting from the valence-band top, and with the structures that the larger cell chose, the first cell alone gave (+4/+3) at 0.23 eV; (+3/+1) at 1.44 eV; (+1/0) at 2.15 eV; (0/−1) at 3.34 eV. A still larger cell might move (+4/+3) by up to as much again, either way.", "The level (+3/+1) takes more than one electron at once (negative U), and there the charge +2 lies 0.61 eV higher.", "At a charge of +4, it has 5 O at 1.55 to 1.84 Å, where Pb had 9 O at 2.44 to 2.92 Å (of which 4 O are now 3.30 to 4.04 Å away), and lies 1.1 Å off the site, and one O atom has moved 2.8 Å towards the defect's site. At a charge of +3, with one unpaired electron and 83% of the atoms' spin on one Cr, it has 5 O at 1.55 to 1.90 Å, where Pb had 9 O at 2.44 to 2.92 Å (of which 4 O are now 3.24 to 4.12 Å away), and lies 1.1 Å off the site, and one O atom has moved 2.8 Å towards the defect's site. At a charge of +1, with three unpaired electrons and 97% of the atoms' spin on one Cr, it has 5 O at 1.86 to 2.05 Å, where Pb had 9 O at 2.44 to 2.92 Å (of which 4 O are now 3.37 to 3.77 Å away), and lies 0.9 Å off the site. At a charge of 0, with four unpaired electrons and 95% of the atoms' spin on one Cr, it has 4 O at 1.99 Å, where Pb had 9 O at 2.44 to 2.92 Å (of which 5 O are now 3.36 to 4.24 Å away), and lies 1.3 Å off the site. At a charge of −1, with three unpaired electrons and 75% of the atoms' spin on one Cr, it has 4 O at 2.00 Å, where Pb had 9 O at 2.44 to 2.92 Å (of which 5 O are now 3.38 to 4.28 Å away), and lies 1.4 Å off the site.", "At a charge of −4 it or the atoms near it can rearrange, but the best such structure that was found misses being stable by 0.52 eV where it comes nearest: it has 4 O at 2.02 to 2.08 Å, where Pb had 9 O at 2.44 to 2.92 Å (of which 7 O are now 3.54 to 4.40 Å away), and lies 2.0 Å off the site.", "These energies put the crystal 31 meV per atom above its competing phases of other formulas, so it is taken as level with them, which narrows the chemical potentials' range or fixes them.", "At a charge of 0 the defect can capture a hole from the valence-band top, which frees 2.15 eV. The atoms then move, by 15.7 amu^½ Å in mass-weighted distance, and give 1.28 eV to phonons, so the emission peaks at 0.87 eV. Of that relaxation, 0.27 eV is the correction for the cell's size, mostly for the ions' polarisation beyond it. The motion and its forces are only those within the cell. Any error in HSE06's gap passes into these energies. So this capture's relaxation probably includes a step from one well to another, which one pair of parabolas doesn't describe, and no phonon energy, Huang–Rhys factor, barrier or width is given. This isn't the light of a transition within Cr's own d or f shells, which wasn't calculated. In our tests of an earlier version of this method in GaN, emission peaks were 0.15 to 0.9 eV too low, or 4 to 26% of its gap.", "At a charge of +4 and +2 at least one starting structure didn't settle, or moved atoms too far out for this cell, and is left out. Where Cr has a partly filled d or f shell, its levels are less sure, since r²SCAN misplaces such a shell. At a charge of −2 a state with four unpaired electrons lay lowest in PBEsol, but had some of its charge in a band. So the one that was kept, with no unpaired electrons, may be an excited state, and that charge more stable than it seems.", "With the Fermi level at the valence-band top, the formation energy is 10.77 eV at a charge of −2. By these runs that charge is never stable, and in a larger cell the defect may not keep it.", "O₂ is taken as no richer than at 1000 K and 1 bar, and all else is at 0 K. With the Fermi level less than 0.93 eV above the valence-band top its energy is below zero, so it would form until it had pushed the Fermi level back.", "In such a compound of Pb and Ti, HSE06's gap may be too wide as well as too narrow, and the levels' depths err with it. The edges' error also passes into the formation energies of charged states, and of those with a shallow or localised carrier.", "The chemical potentials rest on energies at 0 K in r²SCAN, by our DFT code, of the elements, the host and any competing phases, each relaxed within its symmetry and searched for lower magnetic states in small cells. Those phases were picked from lists of known and predicted crystals by earlier calculations and learned potentials' estimates, so one may have been missed. Unmeasured cells that seem to be only the host with a little of the guest weren't counted."], "on HSE06": ["Our DFT code then relaxed the perfect cell and eleven of the defect's structures in HSE06, on the same lattice. The perfect cell's atoms moved by up to 0.04 Å, which gained 0.07 eV, and the defect's structures were given the same moves beforehand. The valence-band top and the gap of 3.92 eV are HSE06's by our DFT code for the crystal's own cell, whose atoms were relaxed likewise, but on a k-mesh and with its symmetry kept. That widened the gap by 0.04 eV.", "At each structure's end our DFT code searched for a lower electronic state, with the net spin free. The atoms were held in that search, so it can miss a state that is lower only once they have moved. For the states that count it found none more than 0.03 eV lower.", "At a charge of +3 the defect was also relaxed from the structure and spin that it has in DD-RSH-CAM, which gave the state that counts, whose gain on relaxing is from there. At a charge of −4 the defect was also relaxed from the structure and spin that it has in DD-RSH-CAM, which gave no clearly lower state that it holds tightly.", "With r²SCAN, VASP also relaxed the states that are stable or nearly so in a larger supercell, of 130 atoms whose images lie 12.8 Å apart, and corrected them likewise. That changed their energies by −0.10 eV at +4, +0.12 eV at +3, +0.07 eV at +2, +0.04 eV at +1, +0.04 eV at 0 and −0.02 eV at −1. HSE06 wasn't run in that cell, and its energies at those charges are given the same changes. A still larger cell might move a level by up to as much again, either way. Any other charge takes the change of the nearest one that was repeated, or of that one's earlier structure where the larger cell chose another.", "As the Fermi level rises through the gap, the defect's charge goes from +3 to +1, then 0, then −1, then −2. (+3/+1) lies 1.19 eV above the valence-band top and 2.73 eV below the conduction-band bottom. It takes more than one electron at once (negative U), and there the charge +2 lies 0.77 eV higher. (+1/0) lies 1.87 eV above the valence-band top and 2.05 eV below the conduction-band bottom. (0/−1) lies 3.06 eV above the valence-band top and 0.86 eV below the conduction-band bottom. (−1/−2) lies 3.80 eV above the valence-band top and 0.12 eV below the conduction-band bottom.", "Counting from the valence-band top, the study from r²SCAN's energies, in HSE06's gap of 3.88 eV on r²SCAN's structure, has (+4/+3) at 0.45 eV; (+3/+1) at 1.40 eV; (+1/0) at 2.15 eV; (0/−1) at 3.28 eV.", "At a charge of +3, with one unpaired electron and 81% of the atoms' spin on one Cr, it has 3 O at 1.52 to 1.87 Å, where Pb had 3 O at 2.40 Å (of which 1 O is now 3.25 Å away), and lies 1.0 Å off the site, and one O atom has moved 2.8 Å towards the defect's site. At a charge of +1, with three unpaired electrons and 93% of the atoms' spin on one Cr, it has 5 O at 1.85 to 2.07 Å, where Pb had 3 O at 2.40 Å, and lies 0.9 Å off the site. At a charge of 0, with four unpaired electrons and 89% of the atoms' spin on one Cr, it has 4 O at 2.00 Å, where Pb had 3 O at 2.40 Å (of which 1 O is now 3.32 Å away), and lies 1.3 Å off the site. At a charge of −1, with three unpaired electrons and 75% of the atoms' spin on one Cr, it has 4 O at 2.00 Å, where Pb had 3 O at 2.40 Å (of which 1 O is now 3.34 Å away), and lies 1.3 Å off the site. At a charge of −2, with four unpaired electrons and 62% of the atoms' spin on one Cr, it has 5 O at 2.07 to 2.23 Å, where Pb had 3 O at 2.40 Å, and lies 0.7 Å off the site.", "At a charge of +4 it can rearrange, but the best such structure that was found misses being stable by 0.10 eV where it comes nearest: it has 5 O at 1.53 to 1.86 Å, where Pb had 3 O at 2.40 Å (of which 1 O is now 3.28 Å away), and lies 1.1 Å off the site, and one O atom has moved 2.8 Å towards the defect's site.", "The defect's own relaxation in HSE06 gained 0.21 eV at +4, 0.07 eV at +3, 0.09 eV at +2, 0.07 eV at +1, 0.06 eV at 0, 0.17 eV at −1 and 0.91 eV at −2.", "At a charge of +1 the defect can capture an electron from the conduction-band bottom, which frees 2.05 eV. The atoms then move, by 15.9 amu^½ Å in mass-weighted distance, and give 1.97 eV to phonons, so the emission peaks at 0.08 eV. Of that relaxation, 0.32 eV is the correction for the cell's size, mostly for the ions' polarisation beyond it. The motion and its forces are only those within the cell. Any error in HSE06's gap passes into these energies. So this capture's relaxation probably includes a step from one well to another, which one pair of parabolas doesn't describe, and no phonon energy, Huang–Rhys factor, barrier or width is given. This isn't the light of a transition within Cr's own d or f shells, which wasn't calculated. By these energies so much of what the capture frees goes to phonons that it would hardly give light, so its peak is only for information. This hybrid's light, as it's calculated here, wasn't checked against measurement.", "At a charge of +4 and +2 at least one starting structure didn't settle, or moved atoms too far out for this cell, and is left out. Where Cr has a partly filled d or f shell, its levels are less sure, since its starting structures and spins come from semilocal functionals, and a hybrid too can misplace such a shell. That near the conduction-band bottom, and at so high a charge, (−1/−2) may not lie in the gap at all, given the error of the correction for the cell's size.", "These further numbers aren't settled. A state at a charge of −4 isn't counted, since our DFT code's search led to an electronic state 3.40 eV lower, for which there is no sound result. If it is counted, then by HSE06's own states, at +4, +3, +2, +1, 0, −1, −2 and −4, the uncounted state at a charge of −4 misses being stable by 2.21 eV.", "In the study in r²SCAN, the last electron at a charge of −2 is bound hardly more deeply, if at all, than one that traps itself in the perfect crystal, which gains 0.39 eV with its self-interaction avoided. So it may belong or pass to the host, and that charge may not be stable. In such a compound of Pb and Ti, HSE06's gap may be too wide as well as too narrow, and the levels' depths err with it."], "on DD-RSH-CAM": ["Our DFT code then relaxed the perfect cell and ten of the defect's structures in DD-RSH-CAM, on the same lattice. The perfect cell's atoms moved by up to 0.06 Å, which gained 0.17 eV, and the defect's structures were given the same moves beforehand. The valence-band top and the gap of 4.42 eV are DD-RSH-CAM's by our DFT code for the crystal's own cell, whose atoms were relaxed likewise, but on a k-mesh and with its symmetry kept. That widened the gap by 0.05 eV. DD-RSH-CAM's share of exact exchange falls from 100% at short range to 16% at long range, which is the inverse of the crystal's electronic permittivity, and is half way between at 0.3 Å. Where a band edge is made of d levels whose shell isn't full, DD-RSH-CAM's gap can be far too wide: by 1 to 3 eV in the monoxides from MnO to NiO (Liu et al., 2020, J. Phys.: Condens. Matter 32, 015502). In our tests it is 0.7 eV too wide in TiO₂, whose shell is empty, and in LiCoO₂, whose cobalt has no moment, it is 6.5 eV where HSE06 gives 4.2.", "At each structure's end our DFT code searched for a lower electronic state, with the net spin free. The atoms were held in that search, so it can miss a state that is lower only once they have moved. At a charge of −4 the state that counts is that search's, with opposed moments and no net spin, and lies 4.53 eV below the state with no net spin from which the search began, which is part of its gain on relaxing.", "At a charge of +3 the defect was also relaxed from the structure and spin that it has in HSE06, which gave no clearly lower state that it holds tightly.", "With r²SCAN, VASP also relaxed the states that are stable or nearly so in a larger supercell, of 130 atoms whose images lie 12.8 Å apart, and corrected them likewise. That changed their energies by −0.10 eV at +4, +0.12 eV at +3, +0.07 eV at +2, +0.04 eV at +1, +0.04 eV at 0 and −0.02 eV at −1. DD-RSH-CAM wasn't run in that cell, and its energies at those charges are given the same changes. A still larger cell might move a level by up to as much again, either way. Any other charge takes the change of the nearest one that was repeated, or of that one's earlier structure where the larger cell chose another.", "As the Fermi level rises through the gap, the defect's charge seems to go from +3 to +1, then 0, then −1, then −2, then −4. (+3/+1) isn't settled, and came out 0.86 eV above the valence-band top and 3.55 eV below the conduction-band bottom. It takes more than one electron at once (negative U), and there the charge +2 lies 0.82 eV higher. (+1/0) isn't settled, and came out 1.99 eV above the valence-band top and 2.42 eV below the conduction-band bottom. (0/−1) isn't settled, and came out 3.10 eV above the valence-band top and 1.32 eV below the conduction-band bottom. (−1/−2) isn't settled, and came out 3.77 eV above the valence-band top and 0.65 eV below the conduction-band bottom. (−2/−4) isn't settled: at a charge of −3, its hole might trap itself in so polar a crystal, and no distortion that would trap it was calculated. Whatever that state's energy, the charges −2 and −4 cross 4.23 eV above the valence-band top and 0.19 eV below the conduction-band bottom. The charge of −2 may not be stable at all, since the state at a charge of −3 may lie lower.", "Counting from the valence-band top, the study from r²SCAN's energies, in HSE06's gap of 3.9 eV, has (+4/+3) at 0.45 eV; (+3/+1) at 1.40 eV; (+1/0) at 2.15 eV; (0/−1) at 3.28 eV. That puts (+4/+3) 3.43 eV, (+3/+1) 2.48 eV, (+1/0) 1.72 eV and (0/−1) 0.60 eV below HSE06's conduction-band bottom.", "At a charge of +3, with one unpaired electron and 77% of the atoms' spin on one Cr, it has 3 O at 1.51 to 1.86 Å, where Pb had 3 O at 2.38 Å (of which 1 O is now 3.25 Å away), and lies 1.1 Å off the site, and one O atom has moved 2.8 Å towards the defect's site. At a charge of +1, with three unpaired electrons and 95% of the atoms' spin on one Cr, it has 5 O at 1.83 to 2.07 Å, where Pb had 3 O at 2.38 Å, and lies 0.8 Å off the site. At a charge of 0, with four unpaired electrons and 91% of the atoms' spin on one Cr, it has 4 O at 2.00 Å, where Pb had 3 O at 2.38 Å (of which 1 O is now 3.30 Å away), and lies 1.3 Å off the site. At a charge of −1, with three unpaired electrons and 75% of the atoms' spin on one Cr, it has 4 O at 2.01 Å, where Pb had 3 O at 2.38 Å (of which 1 O is now 3.29 Å away), and lies 1.3 Å off the site. At a charge of −2, with four unpaired electrons and 62% of the atoms' spin on one Cr, it has 5 O at 2.08 to 2.21 Å, where Pb had 3 O at 2.38 Å, and lies 0.7 Å off the site.", "At a charge of +4 it can rearrange, but the best such structure that was found misses being stable by 0.58 eV where it comes nearest: it has 5 O at 1.51 to 1.84 Å, where Pb had 3 O at 2.38 Å (of which 1 O is now 3.28 Å away), and lies 1.1 Å off the site, and one O atom has moved 2.8 Å towards the defect's site.", "The defect's own relaxation in DD-RSH-CAM gained 0.55 eV at +4, 0.62 eV at +3, 0.27 eV at +2, 0.20 eV at +1, 0.14 eV at 0, 0.30 eV at −1, 1.22 eV at −2 and 4.95 eV at −4.", "The following capture's numbers are only for information, and aren't settled, since its level isn't. At a charge of +1 the defect can capture an electron from the conduction-band bottom, which frees 2.42 eV. The atoms then move, by 16.5 amu^½ Å in mass-weighted distance, and give 2.20 eV to phonons, so the emission peaks at 0.22 eV. Of that relaxation, 0.35 eV is the correction for the cell's size, mostly for the ions' polarisation beyond it. The motion and its forces are only those within the cell. Any error in DD-RSH-CAM's gap passes into these energies. So this capture's relaxation probably includes a step from one well to another, which one pair of parabolas doesn't describe, and no phonon energy, Huang–Rhys factor, barrier or width is given.", "At a charge of +4 and +2 at least one starting structure didn't settle, or moved atoms too far out for this cell, and is left out. Where Cr has a partly filled d or f shell, its levels are less sure, since its starting structures and spins come from semilocal functionals, and a hybrid too can misplace such a shell.", "The search can miss holes that are trapped on separate anions, and the hybrid was given a further start for them only where its notes say so, on one choice of atoms. So a state with several holes may lie lower than any here, by some tenths of an eV or more, which would move or add levels on the valence band's side."]}, "run_times": ["HSE06 single point, with a search for lower states, in our DFT code, 2 runs (60 atoms): 232 to 346 s each on 8 vCPUs (AMD EPYC).", "HSE06 relaxation, with a search for lower states, in our DFT code, 13 runs (60 atoms): 218 to 6,205 s each on 8 vCPUs (AMD EPYC, Intel Xeon).", "HSE06 band edges of the host in our DFT code (10 atoms): 26 s on 16 vCPUs (AMD EPYC).", "HSE06 relaxation of the host's own cell in our DFT code (10 atoms): 149 s on 8 vCPUs (Intel Xeon).", "HSE06 band edges of the host in our DFT code (10 atoms): 80 s on 8 vCPUs (Intel Xeon).", "DD-RSH-CAM single point, with a search for lower states, in our DFT code, 2 runs (60 atoms): 562 to 628 s each on 8 vCPUs (AMD EPYC).", "DD-RSH-CAM relaxation, with a search for lower states, in our DFT code, 12 runs (60 atoms): 348 to 10,739 s each on 8 vCPUs (AMD EPYC, Intel Xeon).", "DD-RSH-CAM band edges of the host in our DFT code (10 atoms): 46 s on 16 vCPUs (AMD EPYC).", "DD-RSH-CAM relaxation of the host's own cell in our DFT code (10 atoms): 126 s on 8 vCPUs (AMD EPYC).", "DD-RSH-CAM band edges of the host in our DFT code (10 atoms): 94 s on 8 vCPUs (AMD EPYC).", "HSE06 single point of a reference in our DFT code, 2 runs (1 to 2 atoms): 18 to 29 s each on 8 vCPUs (AMD EPYC).", "r²SCAN single point, with a search for lower states, in our DFT code, 6 runs (60 atoms): 42 to 320 s each on 8 vCPUs (AMD EPYC, Intel Xeon).", "r²SCAN single point of a reference in our DFT code, 2 runs (1 to 2 atoms): 4 to 8 s each on 8 vCPUs (AMD EPYC).", "G₀W₀ of the host in our DFT code (10 atoms): 34 s on 16 vCPUs (Intel Xeon).", "G₀W₀ of a doped supercell in our DFT code (60 atoms): 39 s on 16 vCPUs (AMD EPYC)."]}